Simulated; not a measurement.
{"formula": "SrLa4Se5", "space_group": "I4/mmm", "property": "plasma frequency and Fermi velocity", "method": {"name": "r²SCAN+rVV10", "program": "The DFT code and BoltzTraP2 26.3.1", "known_error": "In our tests on 28 metals, its plasma frequencies missed the measured ones by 13% in the median and were mostly too high, most of all in the magnets Fe and FeSn, at 1.7 and 2.6 times the measured."}, "notes": ["BoltzTraP2 interpolated the bands from 1235 irreducible k-points. The sums over the Fermi surface are at 300 K, without spin–orbit coupling. The plasma frequency is Drude's, unscreened. All electrons are taken to have one mean free path λ, which isn't calculated. Correlations that make electrons heavier are left out."], "structure": {"cell": {"a": 4.311, "c": 30.59}, "sites": [["Sr", "2a", 0, 0, 0], ["La", "4e", 0, 0, 0.2005], ["La", "4e", 0, 0, 0.3983], ["Se", "2b", 0, 0, 0.5], ["Se", "4e", 0, 0, 0.1], ["Se", "4e", 0, 0, 0.2997]], "relaxed_in": "r²SCAN+rVV10", "starting_structure": "a calculated one from the Alexandria database"}, "values": {"plasma_frequency_eV": 4.3, "rms_fermi_velocity_1e5_m_per_s": 6.3, "resistivity_times_mean_free_path_1e-16_ohm_m2": 17.7, "lowest_plasma_frequency_eV": 3.23, "highest_plasma_frequency_eV": 4.75, "resistivity_times_mean_free_path_along_best_axis_1e-16_ohm_m2": 14.7, "resistivity_times_mean_free_path_along_worst_axis_1e-16_ohm_m2": 29.8}, "ground_state": {"method": "r²SCAN+rVV10", "program": "dft", "energy_above_hull_meV_per_atom": 15, "magnetic_order": "none"}, "notes_on_the_results": {"notes": ["The plasma frequency is 4.75 eV in the ab plane and 3.23 along c, with a root mean square of 4.30. On their own k-mesh, these sums have 0.51 states per eV and atom at the Fermi level.", "The resistivity times λ is 14.7 × 10⁻¹⁶ Ω m² in the ab plane and 29.8 along c, with a harmonic mean of 17.7."]}, "run_times": {"this_property": ["r²SCAN+rVV10 single point with band energies, 9 runs (10 atoms, 243 k-points): from 14 s (bands at 72 k-points) to 65 s (bands at 1,235 k-points) on 16 vCPUs (AMD EPYC), summing to 4.6 min.", "BoltzTraP2, band interpolation and Boltzmann transport, 5 runs (10 atoms, 6 bands): from 4 s (35 irreducible k-points) to 15 s (1,235 irreducible k-points) on 4 vCPUs (AMD EPYC), summing to 37 s.", "Together these used 76 vCPU-minutes."]}}